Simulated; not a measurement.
{"formula": "Na2Mn2Fe(PO4)3", "space_group": "C2", "property": "electric field gradients and quadrupole couplings", "method": {"name": "r²SCAN+U (U = 1.7 eV on Mn and 2.5 eV on Fe)", "program": "dft", "known_error": "In our tests on 74 crystals, none a known magnet or with a U, 83 quadrupole couplings lay typically 10% from the measured ones, but small ones can be far off, and in four salts with nearly degenerate d orbitals Fe's Mössbauer splittings were mostly 1.6 to 3 times too large."}, "notes": ["The gradients are for atoms at rest. Vzz is the tensor's principal value of largest size. A coupling is the size of eQVzz/h, for the isotope's tabulated quadrupole moment Q (Stone, IAEA, INDC(NDS)-0833, 2021). A site's number counts its element's sites in the structure's order.", "The gradients are those of the magnetic state, whose order, uneven filling of the orbitals or slight distortion can give a site a gradient or an asymmetry that the structure's symmetry forbids. Where it makes a site's atoms differ, the largest is given. An NQR line leaves out the hyperfine field of that order, which would split it.", "The remaining notes are on the crystal's structure and ground state.", "In our tests on oxides, the gap in r²SCAN with a U missed measured ones by 0.5 eV on average, and was about as often too wide as too narrow.", "r²SCAN+U can choose the wrong magnetic order, or give one to a crystal that really has none."], "caution": "Some of these results are doubtful; see the notes after them.", "values": {"sites": {"Na1": {"Vzz_1e21_V_per_m2": 0.79, "asymmetry": 0.93, "Vzz_axis": "along b", "isotope": "23Na", "quadrupole_coupling_size_MHz": 1.98, "highest_NQR_line_MHz": 1.12}, "Na2": {"Vzz_1e21_V_per_m2": -1.56, "asymmetry": 0.28, "Vzz_axis": "at 14° to its shortest bond (to O)", "isotope": "23Na", "quadrupole_coupling_size_MHz": 3.91, "highest_NQR_line_MHz": 1.98}, "Na3": {"Vzz_1e21_V_per_m2": 1.53, "asymmetry": 0.7, "Vzz_axis": "at 80° to its shortest bond (to O)", "isotope": "23Na", "quadrupole_coupling_size_MHz": 3.84, "highest_NQR_line_MHz": 2.07}, "Mn1": {"Vzz_1e21_V_per_m2": 1.76, "asymmetry": 0.97, "isotope": "55Mn", "quadrupole_coupling_size_MHz": 14.1, "highest_NQR_line_MHz": 3.74}, "Mn2": {"Vzz_1e21_V_per_m2": 3.88, "asymmetry": 0.68, "isotope": "55Mn", "quadrupole_coupling_size_MHz": 31.0, "highest_NQR_line_MHz": 8.63}, "Mn3": {"Vzz_1e21_V_per_m2": -3.65, "asymmetry": 0.22, "isotope": "55Mn", "quadrupole_coupling_size_MHz": 29.1, "highest_NQR_line_MHz": 8.64}, "Fe": {"Vzz_1e21_V_per_m2": -4.12, "asymmetry": 0.13}, "P1": {"Vzz_1e21_V_per_m2": 1.83, "asymmetry": 0.89}, "P2": {"Vzz_1e21_V_per_m2": -1.12, "asymmetry": 0.51}, "P3": {"Vzz_1e21_V_per_m2": -2.2, "asymmetry": 0.3}, "P4": {"Vzz_1e21_V_per_m2": -1.86, "asymmetry": 0.44}, "O1": {"Vzz_1e21_V_per_m2": 8.53, "asymmetry": 0.28, "isotope": "17O", "quadrupole_coupling_size_MHz": 5.28, "highest_NQR_line_MHz": 1.56}, "O2": {"Vzz_1e21_V_per_m2": 8.75, "asymmetry": 0.29, "isotope": "17O", "quadrupole_coupling_size_MHz": 5.42, "highest_NQR_line_MHz": 1.6}, "O3": {"Vzz_1e21_V_per_m2": 8.64, "asymmetry": 0.33, "isotope": "17O", "quadrupole_coupling_size_MHz": 5.35, "highest_NQR_line_MHz": 1.57}, "O4": {"Vzz_1e21_V_per_m2": 9.09, "asymmetry": 0.3, "isotope": "17O", "quadrupole_coupling_size_MHz": 5.63, "highest_NQR_line_MHz": 1.66}, "O5": {"Vzz_1e21_V_per_m2": 8.9, "asymmetry": 0.12, "isotope": "17O", "quadrupole_coupling_size_MHz": 5.51, "highest_NQR_line_MHz": 1.65}, "O6": {"Vzz_1e21_V_per_m2": 8.82, "asymmetry": 0.24, "isotope": "17O", "quadrupole_coupling_size_MHz": 5.46, "highest_NQR_line_MHz": 1.62}, "O7": {"Vzz_1e21_V_per_m2": 9.07, "asymmetry": 0.4, "isotope": "17O", "quadrupole_coupling_size_MHz": 5.62, "highest_NQR_line_MHz": 1.64}, "O8": {"Vzz_1e21_V_per_m2": 8.8, "asymmetry": 0.37, "isotope": "17O", "quadrupole_coupling_size_MHz": 5.45, "highest_NQR_line_MHz": 1.59}, "O9": {"Vzz_1e21_V_per_m2": 9.0, "asymmetry": 0.77, "isotope": "17O", "quadrupole_coupling_size_MHz": 5.57, "highest_NQR_line_MHz": 1.53}, "O10": {"Vzz_1e21_V_per_m2": 9.63, "asymmetry": 0.31, "isotope": "17O", "quadrupole_coupling_size_MHz": 5.96, "highest_NQR_line_MHz": 1.76}, "O11": {"Vzz_1e21_V_per_m2": 9.96, "asymmetry": 0.57, "isotope": "17O", "quadrupole_coupling_size_MHz": 6.16, "highest_NQR_line_MHz": 1.75}, "O12": {"Vzz_1e21_V_per_m2": 9.39, "asymmetry": 0.72, "isotope": "17O", "quadrupole_coupling_size_MHz": 5.81, "highest_NQR_line_MHz": 1.61}}}, "structure": {"cell": {"a": 11.999, "b": 12.61, "c": 6.527, "beta": 114.4}, "sites": [["Na", "2a", 0, 0, 0], ["Na", "2b", 0, 0.0463, 0.5], ["Na", "4c", 0, 0.5141, 0.2493], ["Mn", "2a", 0, 0.2832, 0], ["Mn", "2b", 0, 0.7423, 0.5], ["Mn", "4c", 0.2205, 0.1668, 0.8928], ["Fe", "4c", 0.2222, 0.8544, 0.3842], ["P", "2a", 0, 0.7288, 0], ["P", "2b", 0, 0.3023, 0.5], ["P", "4c", 0.2339, 0.9038, 0.8744], ["P", "4c", 0.2354, 0.1205, 0.3794], ["O", "4c", 0.0387, 0.2325, 0.711], ["O", "4c", 0.0487, 0.8019, 0.2135], ["O", "4c", 0.0945, 0.6559, 0.9758], ["O", "4c", 0.102, 0.3782, 0.5033], ["O", "4c", 0.1298, 0.6108, 0.5767], ["O", "4c", 0.1305, 0.4179, 0.0746], ["O", "4c", 0.1549, 0.1699, 0.1488], ["O", "4c", 0.1618, 0.0074, 0.8454], ["O", "4c", 0.1705, 0.8408, 0.6479], ["O", "4c", 0.178, 0.0092, 0.3787], ["O", "4c", 0.2227, 0.8406, 0.0684], ["O", "4c", 0.2251, 0.1913, 0.5649]], "relaxed_in": "r²SCAN+U (U = 1.7 eV on Mn and 2.5 eV on Fe)", "starting_structure": "a calculated one from the Materials Project"}, "ground_state": {"method": "r²SCAN+U", "program": "dft", "energy_above_hull_meV_per_atom": 4, "magnetic_order": "ferrimagnetic"}, "notes_on_the_results": {"notes": ["Where the asymmetry is near 1, Vzz's sign and axis say little."]}, "run_times": {"this_property": ["r²SCAN+U single point with electric field gradients (40 atoms, 90 k-points, spin-polarised): 2.5 min on 16 vCPUs (Intel Xeon)."]}}